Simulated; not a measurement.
{"formula": "Be2PN3", "space_group": "Cmc2_1", "property": "electronic permittivity and Born charges", "method": {"name": "HSE06 perturbation theory, with the ions held, on the structure from r²SCAN", "program": "dft", "known_error": "In our tests of HSE06 on 19 crystals without moments, the electronic permittivity was typically 2% from the measured one, and at worst 35% too low."}, "notes": ["The indices and the reflectance, at normal incidence, hold well below the gap and above the vibrations, and the polarisability is by Clausius and Mossotti's relation. A single permittivity is a mean over directions, and the single index and the reflectance follow from the mean electronic permittivity. The principal indices are listed lowest first, and the birefringence is their spread.", "Tensors have x along a and y in the plane of a and b, and a Born tensor is that of the atom at its site's listed position, with a row for each direction of the field. An element's sites are numbered in the structure's order.", "The structure's stability wasn't tested in HSE06.", "The remaining notes are on the crystal's structure and ground state.", "The gap in r²SCAN is typically 20 to 30% too narrow, by our tests."], "values": {"electronic_permittivity": 4.29, "refractive_index": 2.07, "principal_refractive_indices": [2.053, 2.064, 2.099], "birefringence": 0.046, "reflectance_below_the_gap": 0.122, "electronic_polarisability_Å3_per_formula_unit": 5.85, "electronic_permittivity_tensor": [[4.26, 0, 0], [0, 4.21, 0], [0, 0, 4.4]], "born_charges_e": [{"site": "Be", "mean": 1.78, "tensor": [[1.78, 0.22, -0.13], [-0.12, 1.77, 0.09], [0.09, -0.07, 1.81]]}, {"site": "P", "mean": 3.59, "tensor": [[3.55, 0, 0], [0, 3.49, 0.27], [0, -0.22, 3.74]]}, {"site": "N1", "mean": -2.44, "tensor": [[-1.92, 0, 0], [0, -2.5, -0.36], [0, -0.35, -2.88]]}, {"site": "N2", "mean": -2.36, "tensor": [[-2.59, 0.19, 0.15], [0.34, -2.26, -0.13], [0.09, -0.02, -2.23]]}]}, "structure": {"cell": {"a": 8.428, "b": 4.873, "c": 4.564}, "sites": [["Be", "8b", 0.1714, 0.1613, 0], ["P", "4a", 0, 0.3236, 0.484], ["N", "4a", 0, 0.3509, 0.8554], ["N", "8b", 0.16, 0.1733, 0.3794]], "relaxed_in": "r²SCAN", "starting_structure": "a calculated one, made by putting other elements into a structure from the Materials Project or the Crystallography Open Database and relaxing it with the learned potential PET-OMat"}, "ground_state": {"method": "r²SCAN", "program": "dft", "energy_above_hull_meV_per_atom": 0, "magnetic_order": "none"}, "run_times": {"this_property": ["HSE06 single point (12 atoms, 36 k-points): 5 s on 16 vCPUs (AMD EPYC).", "HSE06 DFPT permittivity and Born charges with their ground state (12 atoms, 36 k-points, 4×4×4 k-mesh for the field's response in a reduced basis, 3×3×3 k-mesh for the exact exchange in that response): 5.5 min on 16 vCPUs (Intel Xeon).", "Together these used 89 vCPU-minutes."]}}